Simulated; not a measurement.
{"formula": "CoNi2As4", "space_group": "C2/m", "property": "optical response and colour of a metal", "method": {"name": "r²SCAN", "program": "dft", "known_error": "In our tests on 21 metals, its reflectance near 633 nm missed the measured one by 4 percentage points in the median, but by 19 to 28 in copper, TiN and AuAl₂, and in an earlier test by 38 in VN."}, "notes": ["The spectrum is that of independent particles, without local fields or spin–orbit coupling. The free electrons' damping isn't calculated, but taken as 0.1 eV. The transitions between bands are smeared by 0.1 eV, and their lifetimes, which would smooth peaks and dips, are left out.", "A reflectance is a flat surface's at normal incidence, and the colour is that of its mirror reflection in daylight. They and ε are means over polarisations. The film is free-standing and has that mean ε, and the sunlight is AM1.5G. The sphere is far smaller than the wavelength, and a value for a range is a mean over photon energy. The dip is the lowest clear local minimum from 390 to 750 nm, and its place is only rough.", "The lowest plasmon is taken as the first energy at which ε₁ rises through zero with an ε₂ under 2, or under 5 if that zero is sharp. The strongest peak of energy loss can lie far higher. Over 8 eV ε₁ often grazes zero, so the plasmon can be many eV wide, and another zero could have counted. Its energy hasn't been tested against measurement.", "The remaining notes are on the crystal's structure and ground state.", "r²SCAN puts the magnetic metals Cr, Fe and Co too low in energy beside many of their compounds, so one that has been made can seem unstable, most of all where that element is among its competing phases."], "values": {"unscreened_plasma_energy_of_free_electrons_eV": 4.72, "least_unscreened_plasma_energy_over_polarisations_eV": 3.32, "polarisation_of_plasmon_and_onset": "in the direction in which the crystal conducts best", "lowest_plasmon_eV": 20.55, "interband_onset_eV": null, "reflectance_percent": {"450 nm": 52, "550 nm": 55, "633 nm": 56, "650 nm": 57}, "permittivity_at_633_nm": {"ε1": -0.79, "ε2": 23}, "dip_in_reflectance": {"wavelength_nm": 450, "reflectance_percent": 52}, "interband_ε2": {"0.5 eV": 42, "0.75 eV": 52, "1 eV": 39, "1.25 eV": 33, "1.5 eV": 32, "2 eV": 22, "3 eV": 19, "5 eV": 8.9}, "plasmonic_quality_−ε1/ε2_at_633_nm": 0.03, "colour_CIELAB": {"L*": 79, "a*": 0, "b*": 2, "C*": 2}, "sunlight_absorbed_by_an_opaque_piece_percent": 39, "daylight_through_a_10_nm_film_percent": 20, "width_of_hyperbolic_range_eV": 0.0, "absorption_of_a_small_sphere_in_water_um2_per_um3": {"400 to 700 nm": 12, "700 to 1350 nm": 4.3}, "mean_interband_ε2_from_800_to_2500_nm": 40}, "structure": {"cell": {"a": 11.139, "b": 3.566, "c": 6.004, "beta": 119.51}, "sites": [["Co", "2a", 0, 0, 0], ["Ni", "4i", 0.264, 0, 0.2841], ["As", "4i", 0.1078, 0, 0.4558], ["As", "4i", 0.3688, 0, 0.0236]], "relaxed_in": "r²SCAN", "starting_structure": "a calculated one from the Alexandria database"}, "ground_state": {"method": "r²SCAN", "program": "dft", "energy_above_hull_meV_per_atom": 69, "magnetic_order": "none"}, "notes_on_the_results": {"notes": ["The free electrons' plasma energy is 4.72 eV (6.2 along b, 4.2 at 6° from c and 3.3 nearly perpendicular to the bc plane). The plasmon is given for light polarised in the direction in which the crystal conducts best. That polarisation's ε₁ first rises through zero at 1.99 eV, but with an ε₂ of 18 that is too damped to count as a plasmon. The lowest zero that is sharp, or has little loss, is the plasmon at 20.55 eV.", "Up to 8 eV, the mean ε₂ of the transitions between bands has a local peak of 52 at 0.7 eV. For light polarised in the direction in which the crystal conducts best, the ε₂ of the transitions between bands is already over 1 at 0.3 eV, the lowest energy that is looked at, so no onset is given. A clear window, in which it stays under 1 just above the plasmon, is looked for only where the plasmon lies under 5 eV.", "At 633 nm, by axis, ε is −4.4 + 29i at 26° from a, −0.46 + 18i along b and 2.5 + 21i at 55° from c. Depending on the polarisation, the reflectance runs from 52 to 62%, a contrast of 10 points.", "The absorption of a small sphere of it in water has no strong, clear peak between 0.5 and 5 eV, but rises to 60 μm² per μm³ by 5 eV. The sphere's plasmon needs ε₁ near −3.5 and a small ε₂.", "From 0.42 eV to 3.87 eV, ε₁ is negative for one polarisation and positive for another. But to count as hyperbolic it has to be larger in size than ε₂ in both, and no such range is 0.05 eV wide. Within that stretch it comes nearest at 0.60 eV, where ε is −76 + 64i along b and 29 + 62i at 6° from a."]}, "run_times": {"this_property": ["r²SCAN single point with independent-particle optics (7 atoms, 560 k-points, 106 bands, k·p interpolation between the k-points): 2.4 min on 4 vCPUs (AMD EPYC)."]}}